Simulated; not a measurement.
{"formula": "Ti2Fe2Zn", "space_group": "Immm", "property": "magnetic ordering temperature, exchange couplings and magnons", "method": {"name": "r²SCAN linear response, with a classical Monte Carlo", "program": "The DFT code and UppASD 6.0.2"}, "notes": ["The spins are turned slightly, with all the electrons free to relax, and the energy is mapped on E = −Σ J e·e over pairs of unit vectors, so a positive J favours parallel spins.", "The Curie–Weiss temperature is much rougher than an ordering temperature, and can have the wrong sign where couplings compete.", "A coupling's neighbours are the number of such pairs that an atom of its first site has, on average.", "The remaining notes are on the crystal's structure and ground state.", "r²SCAN puts the magnetic metals Cr, Fe and Co too low in energy beside many of their compounds, so one that has been made can seem unstable, most of all where that element is among its competing phases.", "r²SCAN can give a metal moments that are too large, or that the real one lacks, and can choose the wrong order."], "caution": "Some of these results are doubtful; see the notes after them.", "structure": {"cell": {"a": 4.031, "b": 5.023, "c": 7.055}, "sites": [["Ti", "4i", 0, 0, 0.2972], ["Fe", "4g", 0, 0.2817, 0], ["Zn", "2b", 0, 0.5, 0.5]], "relaxed_in": "r²SCAN", "starting_structure": "a guess, made by putting other elements into a structure that a learned potential had relaxed, and scaling its cell"}, "values": {"curie_temperature_K": 373, "mean_field_temperature_K": 649, "curie_weiss_temperature_K": 649, "model_keeps_the_order": true, "magnon_bandwidth_meV": 379, "mean_spins_by_hirshfeld_partitioning_μB": {"Fe": 1.77}, "chief_couplings": [{"pair": "Fe–Fe", "distance_Å": 2.19, "neighbours": 1, "J_meV": 79.0}, {"pair": "Fe–Fe", "distance_Å": 2.83, "neighbours": 1, "J_meV": 46.7}, {"pair": "Fe–Fe", "distance_Å": 4.03, "neighbours": 2, "J_meV": 9.6}, {"pair": "Fe–Fe", "distance_Å": 4.08, "neighbours": 4, "J_meV": -1.8}, {"pair": "Fe–Fe", "distance_Å": 4.59, "neighbours": 2, "J_meV": 6.0}, {"pair": "Fe–Fe", "distance_Å": 4.78, "neighbours": 8, "J_meV": 3.7}]}, "ground_state": {"method": "r²SCAN", "program": "dft", "energy_above_hull_meV_per_atom": 243, "magnetic_order": "ferrimagnetic"}, "notes_on_the_results": {"notes": ["In this calculation it is a metal. The moment on Ti (0.95 μB) counts as induced, and not as a spin. Induced moments are by Hirshfeld's partitioning. The spins of Fe are given the atoms' own moments, by Hirshfeld's partitioning, since the DFT code's figure for the moment that turns with each is much smaller, or of the other sign. The magnons depend on that choice, and are rough.", "All of one atom's couplings add up to: Fe +168 meV. The model fades them out between 12 and 24 Å, and each sum is of the faded ones, though the chief couplings are given whole.", "In the model this order is stable against every small turn, so no spiral, canting or other order lies lower.", "The magnons are from linear spin-wave theory without anisotropy, and the stiffness D of ħω = Dq² is 681 meV Å², the geometric mean of three principal values that run from 590 to 780. That is an exchange stiffness A of 5.9 pJ/m. The stiffness is for the crystal's own net moment, which is 0.44 times the sum of the model's spins. With the two so far apart, neither stiffness is given as a value. The higher magnons would be broadened by the electrons' spin flips.", "The response is on a k-mesh of 1,296 points, with a smearing of 0.1 eV.", "A metal's distant couplings converge slowly. In our test on 142 metals of up to 16 atoms, by the force theorem, a k-mesh 1.5 times as fine, with the couplings faded out by 36 Å, changed the mean-field temperature by a median 1%. It changed those stiffnesses and magnon speeds that we would give as values by a median 3%, and one in ten by over 14%, and it reversed the order's stability against small turns in 9 of the metals."]}, "run_times": {"this_property": ["r²SCAN single point (5 atoms, 240 k-points, spin-polarised, light settings): 8 s on 4 vCPUs (AMD EPYC).", "r²SCAN single point with exchange couplings (5 atoms, 1,296 k-points, spin-polarised): 7.4 min on 4 vCPUs (Intel Xeon).", "UppASD, classical Heisenberg Monte Carlo temperature scan with the model's ground state and spin waves (2 spins and 1,630 couplings per cell, supercells of some thousands of spins): 6.2 min on 4 vCPUs (AMD EPYC).", "Together these used 55 vCPU-minutes."]}}